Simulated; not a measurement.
{"formula": "OsSbSe", "space_group": "P2_1/c", "property": "vacancy", "of": {"defect": "Sb vacancy", "charge": 0}, "method": {"name": "r²SCAN supercell, relaxed in a fixed cell", "program": "dft", "known_error": "In 25 pure metals the vacancy's energy was 0.3 eV from the measured one on average and up to 1.1 eV off, and five vacancies other than O's in compounds with a gap were 0.2 to 1.1 eV too low; no alloy or metallic compound was checked, and of magnetic compounds only two oxides, whose O vacancies were 0.3 and 0.9 eV too high."}, "notes": ["It is in a supercell of 72 atoms that repeats every 12.0 Å.", "In the compound the chemical potential of Sb is at most its element's, and wherever it is lower, the vacancy costs less by as much.", "Only the neutral defect was calculated, though in a crystal with a gap a charged one may cost less.", "The values leave out spin–orbit coupling.", "The remaining notes are on the crystal's structure and ground state.", "The gap in r²SCAN is typically 20 to 30% too narrow, by our tests.", "With spin–orbit coupling a gap in r²SCAN is usually too narrow, so it needn't be nearer the real one than the gap without."], "structure": {"cell": {"a": 6.414, "b": 6.338, "c": 6.454, "beta": 112.8}, "sites": [["Os", "4e", 0.2131, 0.0053, 0.2001], ["Sb", "4e", 0.3553, 0.635, 0.121], ["Se", "4e", 0.1502, 0.1331, 0.8175]], "relaxed_in": "r²SCAN", "starting_structure": "a calculated one from the Materials Project"}, "values": {"formation_energy_with_its_atom_put_in_its_element_eV": 4.07, "the_same_with_no_atom_moved_eV": 4.46, "element_as": "rhombohedral Sb (space group R-3m)", "change_of_net_moment_muB": 1.0}, "ground_state": {"method": "r²SCAN", "program": "dft", "energy_above_hull_meV_per_atom": 0, "magnetic_order": "none"}, "notes_on_the_results": {"notes": ["Relaxing moves the nearest atoms: 3 Os by 0.04 to 0.16 Å outwards; 1 Se by 0.17 Å inwards.", "The crystal's gap in r²SCAN is 1.24 eV, and the vacancy leaves 5.0 empty states in it, about 0.7 eV above the valence band (from 0.3 to 1.0 eV in this cell). Its filled levels lie up to about 0.1 eV above the valence band, so any electrons that it frees lie there or lower.", "A learned potential (PET-OMat) gave DFT its first guess, and found no other low minimum by pushing the atoms around this vacancy."]}, "run_times": {"this_property": ["The learned potential PET-OMat, relaxations of a supercell with a vacancy (71 atoms, 1 defect position): 47 s on 16 vCPUs (AMD EPYC).", "r²SCAN relaxation in a fixed cell, 3 runs (6 k-points): from 43 s (72 atoms, 5 steps) to 2.8 min (71 atoms, spin-polarised, 4 steps) on 16 vCPUs (AMD EPYC), summing to 4.4 min.", "r²SCAN single point, 4 runs (71 atoms, spin-polarised): from 67 s (6 k-points) to 2.8 min (16 k-points) on 16 vCPUs (AMD EPYC), summing to 7.0 min.", "r²SCAN single point, 2 runs (12 atoms): 11 s (36 k-points) and 17 s (96 k-points) on 4 vCPUs (AMD EPYC).", "Together these used 3.3 vCPU-hours.", "Its runs, timed or not, include those on the perfect crystal, but not any shared ones behind its element's energy."]}}